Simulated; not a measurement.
{"formula": "C8H10Br2N6Zn", "space_group": "P-1", "property": "effective masses", "method": {"name": "r²SCAN+rVV10 without spin–orbit coupling or phonons, as the bare bands' conductivity masses, averaged over each edge's carriers at 300 K", "program": "The DFT code and BoltzTraP2 26.3.1"}, "notes": ["A carrier's mass is the harmonic mean over directions.", "The distance to the next band is the least at one k-point, among the states within 0.1 eV of the edge.", "Values are capped at 50 mₑ. A heavier mass is only rough, and the interpolation's noise can make it far too light.", "Coordinates of k are in the reciprocal axes of the conventional cell.", "The remaining notes are on the crystal's structure and ground state.", "In a crystal of molecules, the gap in r²SCAN+rVV10 was typically 35 to 45% narrower than by G₀W₀ in our tests."], "values": {"electron_mass_mₑ": 5.4, "electron_masses_by_direction_mₑ": {"along a": 1.9, "at 10° from the normal to the ac plane": 40, "at 2° from the normal to the ab plane": "over 50"}, "electron_density_of_states_mass_mₑ": 6.0, "effective_density_of_conduction_states_at_300_K_per_cm3": 3.7e+20, "conduction_bottom_at": "zone-boundary point k = (0, 0.5, 0)", "distance_to_the_next_conduction_band_eV": 0.11, "hole_mass_mₑ": 7.2, "hole_masses_by_direction_mₑ": {"at 4° from [1−10]": 3.7, "at 9° from [110]": 9.0, "at 7° from c": 28}, "hole_density_of_states_mass_mₑ": 9.5, "effective_density_of_valence_states_at_300_K_per_cm3": 7.4e+20, "valence_top_at": "Γ", "distance_to_the_next_valence_band_eV": 0.01}, "structure": {"cell": {"a": 6.566, "b": 7.246, "c": 15.152, "alpha": 79.89, "beta": 83.37, "gamma": 62.41}, "sites": [["Zn", "2i", 0.2322, 0.4236, 0.2552], ["C", "2i", 0.0049, 0.7325, 0.5901], ["C", "2i", 0.0347, 0.7479, 0.9814], ["C", "2i", 0.0968, 0.5844, 0.8532], ["C", "2i", 0.1634, 0.3709, 0.6256], ["C", "2i", 0.1899, 0.6177, 0.922], ["C", "2i", 0.2663, 0.5283, 0.4909], ["C", "2i", 0.2709, 0.2023, 0.0957], ["C", "2i", 0.2994, 0.3448, 0.5481], ["N", "2i", 0.0125, 0.5615, 0.6467], ["N", "2i", 0.1326, 0.0756, 0.3895], ["N", "2i", 0.1263, 0.7184, 0.5113], ["N", "2i", 0.131, 0.329, 0.1566], ["N", "2i", 0.1913, 0.1631, 0.0266], ["N", "2i", 0.4979, 0.1152, 0.103], ["H", "2i", 0.1252, -0.0503, 0.4305], ["H", "2i", 0.0938, 0.7814, 0.0381], ["H", "2i", 0.2072, 0.0545, 0.3277], ["H", "2i", 0.1669, 0.2373, 0.6721], ["H", "2i", 0.2057, 0.4853, 0.8037], ["H", "2i", 0.374, 0.5455, 0.9286], ["H", "2i", 0.3567, 0.5213, 0.4258], ["H", "2i", 0.4182, 0.1904, 0.5314], ["H", "2i", 0.3964, 0.9848, 0.9412], ["H", "2i", 0.4357, 0.8763, 0.8415], ["Br", "2i", 0.2088, 0.7627, 0.2093], ["Br", "2i", 0.4007, 0.8117, 0.6892]], "relaxed_in": "r²SCAN+rVV10", "starting_structure": "a measured one from the Crystallography Open Database"}, "ground_state": {"method": "r²SCAN+rVV10", "program": "dft", "energy_above_hull_meV_per_atom": 152, "magnetic_order": "none"}, "notes_on_the_results": {"notes": ["Electrons, whose edge lies at the zone-boundary point k = (0, 0.5, 0): 1.88 mₑ along a, 40.5 at 10° from the normal to the ac plane and 420 at 2° from the normal to the ab plane, with a harmonic mean of 5.36. Their density-of-states mass, with all bands and valleys, is 6.01 mₑ. At the edge's own wavevector, the next band lies 0.22 eV higher. Among the states within 0.1 eV of the edge, that vertical distance falls to about 0.11 eV.", "The remaining notes are on the crystal's structure and ground state.", "Its volume ends 6% smaller than in the measured structure from which it began. The calculation leaves out thermal and zero-point expansion."], "on_the_method": {"known_error": "We have no test on crystals of molecules or on bands as narrow as its electrons' and holes', whose masses depend strongly on the functional, and whose real carriers often hop as small polarons."}}, "run_times": {"this_property": ["r²SCAN+rVV10 single point with band energies, 6 runs (54 atoms, 24 k-points): from 10 s (bands at 1 k-point) to 70 s (bands at 320 k-points) on 16 vCPUs (Intel Xeon), summing to 4.7 min.", "BoltzTraP2, band interpolation and Boltzmann transport (54 atoms, 9 bands, 411 irreducible k-points): 6 s on 4 vCPUs (Intel Xeon).", "Together these used 76 vCPU-minutes."]}}